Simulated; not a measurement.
{"title": "Dissociative adsorption, on bare monoclinic HfO₂(-111): HfCl₄ dissociates at its bond to Cl", "sort": "dissociative adsorption", "process": "Steps of this sort occur in chemical vapour and atomic layer deposition. These molecules and this surface are one of many combinations that were calculated for comparison, and need not be a working process.", "equation": "HfCl₄ → HfCl₃* + Cl*", "notation": "A star marks what is bound to the surface.", "surface": "bare monoclinic HfO₂(-111)", "molecules": ["HfCl₄, hafnium tetrachloride"], "series": [{"series": "on several surfaces: HfCl₄ dissociates at its bond to Cl", "what_changes": "the surface", "here": "bare monoclinic HfO₂(-111)"}, {"series": "on bare monoclinic HfO₂(-111): MCl₄ dissociates at its bond to Cl", "what_changes": "the central atom M", "here": "Hf"}, {"series": "on bare monoclinic HfO₂(-111): HfL₄ dissociates at its bond to L", "what_changes": "the ligand L", "here": "Cl"}, {"series": "on bare monoclinic HfO₂(-111): HfCl₄ loses one Cl after another, the first as it arrives from the gas", "what_changes": "the number of ligands already lost", "here": 0}], "method": {"slab": "The slab was cut from the bulk crystal, with 3 trilayers, of which the lowest is held. Its back is bare and relaxed. The cell has r²SCAN+rVV10's own lattice constants. For this record DFT relaxed all but the 36 held atoms of the slab's 108 (Hf₃₆O₇₂), in a periodic cell of 11.87 by 12.09 Å at 114° (1.31 nm²) that is 25 Å high.", "dft": "Plane-wave PAW DFT in our DFT code, with a cutoff of 540 eV (around which the plane waves fade out), the Γ point alone, Gaussian smearing of 0.01 eV and a dipole correction. Each gas is one molecule in a box, at the same cutoff. Structures were converged on r²SCAN+rVV10's own forces, to 0.03 eV/Å unless a doubt says otherwise, by our optimiser, in which a learned potential only chooses the next point. Each energy is then a single point with a search for lower electronic states, magnetic ones included. The values in HSE06-D3(BJ), rev-vdW-DF2, RPBE and ωB97M-V are such single points on r²SCAN+rVV10's structures, and not those methods' own minima or saddles. RPBE has no dispersion term, so can put a state that dispersion binds, as it does a large adsorbed molecule, far too high.", "search": "Paths were searched with the potential PET-MAD (PET-MAD-S 1.6, learned from r²SCAN without spin), with D3(BJ) added. From 16 choices of reacting atoms it relaxed 206 poses with the bonds half made, tried to climb from 32 of them to saddles, and drove the bonds from 20 other starts, and found 29 paths, repeats included. The choices were of these sorts: with the molecule's Hf brought to an O atom bonded to two Hf, and its Cl to a Hf atom bonded to six O, across the bond between those; with the molecule's Hf brought to an O atom bonded to two Hf, and its Cl to a Hf atom bonded to six O; with the molecule's Hf brought to an O atom bonded to three Hf, and its Cl to a Hf atom bonded to six O, across the bond between those; with the molecule's Hf brought to an O atom bonded to three Hf, and its Cl to a Hf atom bonded to six O; with the molecule's Hf brought to an O atom bonded to four Hf, and its Cl to a Hf atom bonded to six O; with the molecule's Hf brought to an O atom bonded to four Hf, and its Cl to a Hf atom bonded to six O, across the bond between those. A second learned potential made 144 further searches for saddles and relaxed 200 poses of the adsorbed gas. The path that is given began as the second potential's proposal. 5 of the lowest paths were then tried in DFT. The record gives one that runs downhill from the gas if there is one, and otherwise the lowest, preferring those without side reactions. Each saddle has a negative curvature in DFT, and was followed down on both sides. A lower path, or another reaction altogether, may exist. Any barrier between the gas and the path's start wasn't searched for in DFT.", "zero_point_terms": "They are harmonic, from the vibrations of 13 atoms at and around the reacting bonds, with all the others held. Each is for r²SCAN+rVV10's own states, and needn't suit a method whose value is between others.", "warnings": "The optimiser's points go through the program's interface for dynamics, which can warn of a trajectory's energy whenever the search jumps to an unrelated structure. A real change of electronic state at a given structure shows against its single point, and is then listed as a doubt."}, "known_errors": ["This sort of step missed our check against measurements. Against 2 measured activation energies of water's and methanol's sticking on Si(001), with zero-point terms added, r²SCAN+rVV10 was off by 0.45 eV on average (123% of their mean size), and too low in each. On the same structures the error was 0.27 eV (74%) in HSE06-D3(BJ), 0.33 eV (92%) in rev-vdW-DF2, 0.15 eV (40%) in RPBE. An apparent activation energy of sticking is only a rough measure of the saddle's energy from the gas. No precursor was checked.", "In 97 random steps of this kind, searched with one potential, a second search with twice the tries found a path more than 0.1 eV lower, or one with no barrier, in 16, where barriers averaged 0.9 eV. Three slower ones hadn't ended, and neither search can find a mechanism that wasn't among its routes.", "On our structures, mostly of non-metals, VASP's single points repeated 133 of r²SCAN+rVV10's barriers to 0.008 eV on average (1% of their mean size), and 159 reaction energies to 0.012 eV (1%). A finer k-mesh moved such values by under 0.01 eV on average (under 1%), and by 0.17 eV at most.", "Energies are electronic ones, extrapolated to no smearing, with no zero-point, thermal or entropy terms and no spin–orbit coupling. They hold for this slab and coverage, and the slab's size wasn't varied for this case."], "reacting_bonds": {"site_and_mechanism": "with the molecule's Hf brought to an O atom bonded to two Hf, and its Cl to a Hf atom bonded to six O, across the bond between those", "bonds_to_form": ["Hf109–O107", "Cl110–Hf97"], "bonds_to_break": ["Hf109–Cl110"], "bonds_free_to_break_or_stay": ["O107–Hf97"]}, "outcome": "One saddle was found on the path.", "values": [{"quantity": "barrier", "definition": "The energy of the saddle less that of the path's start.", "eV": null}, {"quantity": "saddle's energy from the gas", "definition": "The energy of the saddle less that of the reactants apart. It's negative where the saddle lies below the gas's level.", "eV": null}, {"quantity": "reverse barrier", "definition": "The energy of the saddle less that of the path's end.", "eV": null}, {"quantity": "adsorption energy", "definition": "The energy of the path's start less that of the reactants apart. It's negative where the gas binds, before it reacts. Only places near the reacting sites were searched.", "eV": {"r²SCAN+rVV10": -3.48, "HSE06-D3(BJ)": -3.72, "rev-vdW-DF2": -2.89, "RPBE": -1.02, "ωB97M-V": -3.75}, "agreement": "The slab's 4 methods with dispersion agree on the sign, and span 0.86 eV, or 25% of r²SCAN+rVV10's value. RPBE, without dispersion, has the same sign as r²SCAN+rVV10.", "zero_point_term_to_add_eV": {"r²SCAN+rVV10": 0.03}}, {"quantity": "reaction energy", "definition": "The energy of the path's end less that of the reactants apart. It's negative where the step releases energy. The product is the minimum in which this path ends, and may not be the lowest.", "eV": null}], "notes": ["A separate search over sites and conformers found no product of this equation alone that lies more than 0.05 eV below this path's.", "No rate is given, since the barrier or the vibrations that were calculated don't support one."], "states": {"about": "All of these are r²SCAN+rVV10's, unless a key names another method. An atom's number is its place in the cell, and a bonded neighbour is any atom within about 1.3 times the sum of the covalent radii, which at a saddle can be a mere contact. Energies count from the surface before the step, with any arriving gas far away. An imaginary wavenumber is from DFT's curvature along a direction that the optimiser's model gave, so its size is a lower limit. A slab's gap and edges are those of the whole thin slab at its k-points, surface states and underside included, so they aren't the material's own. Where a molecule has no bound empty level, its LUMO is a state of its box. The dipole is the whole cell's, and is positive where its positive end is on top.", "in_order": [{"state": "the surface before the step", "is": "a minimum", "lengths_Å": {"O107–Hf97": 1.97}, "bonded_neighbours_Å": {"Hf97": "O107 1.97, O73 1.99, O94 2.11, O76 2.24, O100 2.26, O103 2.26", "O107": "Hf83 1.97, Hf97 1.97"}, "bader_charges_e": {"Hf97": 2.69, "O107": -1.25}, "gap_eV": {"r²SCAN+rVV10": 4.56, "HSE06-D3(BJ)": 5.67}, "band_edges_from_the_vacuum_eV": {"r²SCAN+rVV10": {"highest_filled": -6.86, "lowest_empty": -2.3}, "HSE06-D3(BJ)": {"highest_filled": -7.54, "lowest_empty": -1.87}}, "dipole_e_Å": 0.0}, {"state": "the arriving gas", "is": "a molecule of HfCl₄", "lengths_Å": {"Hf109–Cl110": 2.3}, "bonded_neighbours_Å": {"Hf109": "Cl111 2.30, Cl110 2.30, Cl112 2.30, Cl113 2.30", "Cl110": "Hf109 2.30"}, "bader_charges_e": {"Hf109": 2.39, "Cl110": -0.6}, "homo_lumo_gap_eV": {"r²SCAN+rVV10": 5.88, "HSE06-D3(BJ)": 6.82}}, {"state": "the path's start", "is": "a minimum", "energy_eV": -3.48, "lengths_Å": {"Hf109–O107": 1.99, "Cl110–Hf97": 5.24, "Hf109–Cl110": 2.33, "O107–Hf97": 2.21}, "bonded_neighbours_Å": {"Hf97": "O73 1.99, O94 2.04, O76 2.13, O103 2.20, O107 2.21, O100 2.23", "O107": "Hf109 1.99, Hf83 2.15, Hf97 2.21", "Hf109": "O107 1.99, O104 2.10, Cl110 2.33, Cl113 2.53, Cl112 2.54, Cl111 2.74", "Cl110": "Hf109 2.33"}, "bader_charges_e": {"Hf97": 2.73, "O107": -1.32, "Hf109": 2.55, "Cl110": -0.63, "sum over the atoms from the gas": -0.19}, "gap_eV": {"r²SCAN+rVV10": 4.33, "HSE06-D3(BJ)": 5.4}, "dipole_e_Å": -0.61, "other_bonds_since_the_reactants": "Hf88–Cl111, Hf89–Cl113, Hf92–Cl112, Hf98–Cl111 and O104–Hf109 formed"}, {"state": "the saddle", "is": "a saddle", "energy_eV": -2.67, "lengths_Å": {"Hf109–O107": 1.94, "Cl110–Hf97": 3.06, "Hf109–Cl110": 2.6, "O107–Hf97": 2.12}, "angles_deg": {"Cl110–Hf109–O107": 71, "Hf97–O107–Hf109": 139, "Hf109–Cl110–Hf97": 84, "O107–Hf97–Cl110": 59}, "imaginary_wavenumber_per_cm": 71, "bonded_neighbours_Å": {"Hf97": "O94 2.06, O73 2.07, O107 2.12, O76 2.18, O103 2.19, O100 2.24, Cl110 3.06", "O107": "Hf109 1.94, Hf83 2.03, Hf97 2.12", "Hf109": "O107 1.94, O104 2.25, Cl111 2.33, Cl112 2.58, Cl113 2.60, Cl110 2.60", "Cl110": "Hf109 2.60, Hf97 3.06"}, "bader_charges_e": {"Hf97": 2.75, "O107": -1.29, "Hf109": 2.55, "Cl110": -0.7, "sum over the atoms from the gas": -0.17}, "gap_eV": {"r²SCAN+rVV10": 4.01, "HSE06-D3(BJ)": 4.99}, "dipole_e_Å": -0.67, "other_bonds_since_the_reactants": "Hf89–Cl113, Hf92–Cl112 and O104–Hf109 formed"}, {"state": "the path's end", "is": "a minimum", "energy_eV": -3.12, "lengths_Å": {"Hf109–O107": 1.95, "Cl110–Hf97": 2.42, "Hf109–Cl110": 4.11, "O107–Hf97": 2.24}, "bonded_neighbours_Å": {"Hf97": "O94 2.07, O73 2.17, O76 2.18, O103 2.20, O107 2.24, O100 2.31, Cl110 2.42", "O107": "Hf109 1.95, Hf83 2.09, Hf97 2.24", "Hf109": "O107 1.95, O104 2.04, Cl111 2.31, Cl113 2.48, Cl112 2.53", "Cl110": "Hf97 2.42"}, "bader_charges_e": {"Hf97": 2.71, "O107": -1.29, "Hf109": 2.52, "Cl110": -0.68, "sum over the atoms from the gas": -0.15}, "gap_eV": {"r²SCAN+rVV10": 3.83, "HSE06-D3(BJ)": 4.78}, "dipole_e_Å": -0.6, "other_bonds_since_the_reactants": "Hf89–Cl113, Hf92–Cl112 and O104–Hf109 formed"}]}, "structures": {"about": "Positions in Å of the reacting groups and the atoms that hold them, with the vacuum along +z. The slab is periodic in its plane, so two bonded atoms may be printed a cell apart. The minima and saddles are r²SCAN+rVV10's.", "the path's start": "O73 0.37 10.00 12.28; O76 -2.34 10.88 12.62; Hf83 2.10 9.05 13.08; Hf88 2.04 5.71 13.42; Hf89 2.67 13.01 13.41; Hf92 5.17 10.65 13.67; O94 0.69 12.39 13.59; Hf97 -0.58 10.81 13.82; Hf98 5.10 7.05 13.97; O100 -1.72 8.94 14.24; O103 -1.67 12.66 14.33; O104 3.76 9.19 14.36; O107 1.16 9.90 14.82; Hf109 2.71 9.84 16.06; Cl110 1.91 9.49 18.23; Cl111 2.75 7.10 15.90; Cl112 5.13 10.52 16.43; Cl113 2.42 12.36 16.04", "the saddle": "O73 0.33 9.94 12.30; O76 -2.36 10.88 12.66; Hf83 2.12 9.04 13.08; Hf88 2.01 5.68 13.34; Hf89 2.66 13.03 13.40; Hf92 5.12 10.62 13.72; O94 0.67 12.41 13.58; Hf97 -0.59 10.82 13.93; Hf98 5.12 7.05 13.93; O100 -1.73 8.93 14.24; O103 -1.69 12.68 14.33; O104 3.65 9.13 14.51; O107 1.21 9.95 14.65; Hf109 2.46 10.17 16.11; Cl110 0.08 10.84 16.92; Cl111 2.44 8.27 17.47; Cl112 4.96 10.72 16.42; Cl113 2.49 12.76 15.99", "the path's end": "O73 0.34 9.89 12.35; O76 -2.37 10.89 12.68; Hf83 2.05 9.05 13.13; Hf88 2.00 5.68 13.33; Hf89 2.64 13.01 13.41; Hf92 5.19 10.63 13.67; O94 0.66 12.41 13.62; Hf97 -0.65 10.87 14.02; Hf98 5.12 7.05 13.91; O100 -1.73 8.83 14.11; O103 -1.70 12.78 14.24; O104 3.70 9.03 14.55; O107 1.25 10.00 14.82; Hf109 2.78 10.08 16.02; Cl110 -1.26 10.78 16.36; Cl111 2.27 8.70 17.81; Cl112 5.21 10.69 16.35; Cl113 2.41 12.54 16.13"}, "run_times": ["search for the step's paths with the learned potential PET-MAD and D3(BJ) (113 atoms): 3,574 s on 16 vCPUs (AMD EPYC).", "first guesses at the step's saddles with the learned potential PET-MAD and D3(BJ) (113 atoms): 515 s on 16 vCPUs (AMD EPYC).", "searches for saddles and their ends with a learned potential, and not DFT, 3 runs (113 atoms): 21 to 107 s each on one shared H100.", "turning groups about their bonds, with no energies: 1 s on 4 vCPUs (Intel Xeon).", "relaxations with a learned potential, and not DFT, 2 runs (113 atoms): 34 to 62 s each on one shared H100.", "checks of the proposed structures with the learned potential PET-MAD and D3(BJ), 2 runs (113 atoms): 37 to 180 s each on 8 vCPUs (AMD EPYC, Intel Xeon).", "r²SCAN+rVV10 relaxation in our DFT code, with the learned potential PET-MAD choosing the steps, 7 runs (108 to 113 atoms): 39 to 215 s each on 16 vCPUs (AMD EPYC, Intel Xeon).", "r²SCAN+rVV10 single point in our DFT code, with a search for lower electronic states, 10 runs (108 to 113 atoms): 92 to 168 s each on 16 vCPUs (AMD EPYC).", "r²SCAN+rVV10 relaxation of a molecule in our DFT code, with the learned potential PET-MAD choosing the steps (5 atoms): 17 s on 8 vCPUs (AMD EPYC).", "r²SCAN+rVV10 single point of a molecule in our DFT code, with a search for lower electronic states (5 atoms): 31 s on 8 vCPUs (AMD EPYC).", "r²SCAN+rVV10 search for saddles and their ends in our DFT code, with the learned potential PET-MAD choosing the steps (113 atoms): 1,904 s on 16 vCPUs (AMD EPYC).", "search for the lowest product with the learned potential PET-MAD and D3(BJ) (113 atoms): 384 s on 16 vCPUs (Intel Xeon).", "rev-vdW-DF2 single point of a molecule in our DFT code, with a search for lower electronic states (5 atoms): 22 s on 8 vCPUs (AMD EPYC).", "RPBE single point of a molecule in our DFT code, with a search for lower electronic states (5 atoms): 8 s on 8 vCPUs (AMD EPYC).", "HSE06-D3(BJ) single point of a molecule in our DFT code, with a search for lower electronic states (5 atoms): 24 s on 8 vCPUs (AMD EPYC).", "ωB97M-V single point of a molecule in our DFT code, with a search for lower electronic states (5 atoms): 49 s on 8 vCPUs (AMD EPYC).", "rev-vdW-DF2 single point in our DFT code, with a search for lower electronic states (108 atoms): 133 s on 16 vCPUs (Intel Xeon).", "RPBE single point in our DFT code, with a search for lower electronic states (108 atoms): 52 s on 16 vCPUs (AMD EPYC).", "HSE06-D3(BJ) single point in our DFT code, with a search for lower electronic states (108 atoms): 16 s on one H200.", "ωB97M-V single point in our DFT code, with a search for lower electronic states (108 atoms): 45 s on one H200.", "rev-vdW-DF2 single points on 3 structures in our DFT code, with a search for lower electronic states (113 atoms): 267 s on 16 vCPUs (AMD EPYC).", "RPBE single points on 3 structures in our DFT code, with a search for lower electronic states (113 atoms): 208 s on 16 vCPUs (AMD EPYC).", "HSE06-D3(BJ) single points on 3 structures in our DFT code, with a search for lower electronic states (113 atoms): 52 s on one H200.", "ωB97M-V single points on 3 structures in our DFT code, with a search for lower electronic states (113 atoms): 134 s on one H200.", "r²SCAN+rVV10 force constants by finite differences in our DFT code, 4 runs (108 to 113 atoms): 850 to 1,215 s each on 16 vCPUs (AMD EPYC, Intel Xeon).", "r²SCAN+rVV10 force constants by finite differences in our DFT code (5 atoms): 82 s on 8 vCPUs (AMD EPYC)."]}